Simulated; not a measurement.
{"material": "amorphous Sn₆₄Ga₃₆ oxide", "nominal_atomic_percent": {"Ga": 12.77, "O": 64.54, "Sn": 22.7}, "how_its_cells_were_made": "The learned potential PET-MAD-S 1.6 cooled 6 melts of about 100 atoms (starting temperature 3100 to 3600 K) at 69 to 79 K/ps, with its pressure corrected to DFT's, to 45% of their starting temperature, and then to 300 K in a few ps. VASP, in r²SCAN+rVV10 without spin, then relaxed each glass's atoms and volume at 0 K. Springs kept the hot anions from pairing. So fast a quench leaves more disorder than a real glass has, and the composition may really crystallise or unmix.", "cell": "Number 3 of 6. One cell's values scatter about the glass's.", "atoms_in_the_cell": {"Ga": 14, "O": 67, "Sn": 23}, "structure": {"method": "A learned potential's quench, last relaxed in r²SCAN+rVV10 by our DFT code.", "cubic_cell_side_angstrom": 10.926, "positions_angstrom": {"Ga": [[6.8, 9.75, 2.14], [3.77, 8.16, 9.08], [1.77, 5.69, 3.75], [3.31, 2.98, 4.29], [1.75, 6.02, 7.21], [9.13, 9.78, 8.53], [4.14, 0.99, 9.27], [9.33, 9.32, 0.57], [6.05, 3.69, 9.33], [9.94, 6.18, 2.26], [4.45, 7.51, 1.21], [3.39, 4.03, 1.33], [8.8, 1.19, 6.05], [3.2, 8.25, 4.92]], "O": [[0.02, 6.73, 7.37], [5.09, 7.8, 7.72], [9.14, 7.97, 10.01], [4.33, 3.1, 5.9], [2.15, 7.87, 6.38], [2.24, 0.78, 10.06], [7.26, 2.55, 8.75], [9.12, 4.7, 5.6], [9.47, 10.89, 4.82], [7.42, 8.99, 0.64], [7.16, 9.36, 8.6], [9.26, 2.93, 3.5], [0.5, 9.57, 3.69], [6.71, 3.45, 2.59], [10.09, 7.63, 4.93], [6.04, 0.46, 2.46], [7.18, 7.11, 5.9], [1.28, 5.08, 5.47], [9.11, 5.2, 0.92], [3.96, 2.36, 1.65], [3.68, 5.77, 0.79], [0.28, 9.74, 0.73], [8.8, 10.57, 2.17], [1.66, 4.24, 8.15], [9.18, 10.73, 10.14], [5.85, 6.53, 2.1], [4.29, 2.93, 9.35], [6.06, 5.06, 4.87], [0.36, 9.67, 8.53], [7.39, 8.79, 3.64], [10.42, 2.07, 5.83], [1.59, 2.4, 4.54], [5.06, 7.92, 10.4], [4.36, 1.47, 4.12], [1.86, 4.1, 0.22], [10.92, 1.87, 8.72], [2.51, 10.55, 1.94], [3.22, 10.01, 4.58], [5.93, 3.88, 0.24], [0.73, 6.76, 1.5], [7.16, 6.02, 10.46], [5.44, 0.87, 7.75], [8.1, 5.76, 3.22], [3.47, 5.48, 6.71], [2.36, 7.41, 3.47], [7.95, 1.96, 0.6], [5.96, 10.38, 5.59], [3.83, 9.93, 8.55], [9.61, 8.03, 2.12], [2.87, 1.57, 7.65], [5.48, 4.75, 7.98], [2.49, 6.88, 9.0], [2.72, 8.14, 0.61], [9.48, 3.77, 9.55], [0.23, 5.65, 9.9], [7.3, 2.18, 5.44], [3.06, 4.45, 3.2], [9.29, 8.77, 7.0], [0.3, 1.15, 2.63], [4.78, 7.34, 4.96], [4.98, 8.98, 2.32], [8.76, 0.56, 7.73], [0.11, 4.99, 3.22], [1.04, 10.61, 6.27], [10.67, 2.01, 0.36], [5.31, 0.66, 10.65], [8.21, 6.16, 8.16]], "Sn": [[0.36, 8.68, 6.71], [1.9, 6.27, 10.85], [7.64, 3.94, 4.34], [5.6, 9.78, 7.44], [10.81, 3.76, 4.84], [5.89, 1.98, 1.08], [3.51, 3.63, 7.66], [1.2, 0.62, 0.8], [1.32, 0.48, 8.19], [9.36, 1.63, 1.97], [4.17, 10.72, 3.02], [9.39, 9.16, 3.78], [9.19, 5.81, 9.84], [5.4, 6.13, 6.57], [9.07, 6.67, 6.46], [0.54, 3.56, 9.73], [0.57, 0.6, 4.57], [6.52, 6.99, 3.96], [1.38, 8.64, 2.07], [7.1, 5.08, 1.38], [5.46, 1.4, 5.83], [8.86, 1.75, 9.51], [7.0, 7.93, 9.94]]}}, "density": {"method": "The volume that VASP's r²SCAN+rVV10 gave after the learned potential's quench.", "known_error": "It was 4% from the measured density (root mean square) in 45 oxide glasses and dense films.", "g_per_cm3": 6.08}, "thermal_conductivity": {"method": "Calculated by the harmonic theory of Allen and Feldman, in r²SCAN+rVV10 without spin, by our plane-wave PAW DFT code. That relaxed the cell's atoms again at its volume, to 0.003 eV/Å, and found its force constants by perturbation theory, at 500 eV and Γ. They were interpolated to 4×4×4 wavevectors, with the long-ranged forces of the Born charges. A mode's diffusivity sums its couplings to the others by the heat flux, and we gave that sum's delta function a Gaussian's standard deviation of 1.1 meV, which is four spacings of the lower half of the modes. The modes have Bose–Einstein statistics, and the structure is frozen at every temperature. Anharmonicity, the long free paths of sound waves, any electrons' heat and a film's interfaces are left out.", "known_error": "It usually reads low, and it failed its check on films. For about 55 bulk oxide glasses at room temperature, it gave a median 0.8 of the measured value, and 0.65 to 1.1 for eight in ten. About a quarter of those were measured as diffusivities, which we multiplied by our own heat capacities. For 19 oxide and nitride films the median was 0.8 too, but that range was 0.5 to 1.6, and it predicted the changes between one laboratory's films no better than assuming none. In–Zn and In–Ga–Zn oxides read 0.45 to 0.75, and no oxide of Hf or Zr could be checked. Other temperatures are nearly unchecked, and the cold values can be much lower still, as Si₃N₄'s was at 100 K.", "at_300_k_w_per_m_k": 0.805, "along_x_y_and_z_at_300_k_w_per_m_k": [0.789, 0.845, 0.78], "by_temperature_w_per_m_k": {"100 K": 0.434, "150 K": 0.583, "200 K": 0.684, "250 K": 0.755, "300 K": 0.805, "400 K": 0.866, "500 K": 0.9, "600 K": 0.921}}, "dielectric_response": {"method": "Perturbation theory in r²SCAN+rVV10 by our DFT code, on a shifted 2×2×2 mesh, with the ions' part from the harmonic modes at Γ. One soft mode can dominate that part in a cell.", "known_error": "These weren't themselves checked against measurements. In 356 oxide cells both constants were a median 2% above those of a method in VASP, whose static constant erred by about 25% against measured oxides. That one was 1.6 to 1.8 times too high for five of nine films with much La or Zr, and only 0.4 to 0.6 of the four highest measured constants, those of Nb₂O₅, SrTa₂O₆, LaLuO₃ and a bismuth borate.", "electronic_dielectric_constant": 4.03, "static_dielectric_constant": 13.2, "mean_born_charges_e": {"Ga": 3.11, "O": -2.03, "Sn": 4.02}}, "run_times": ["r²SCAN+rVV10 relaxation, perturbation theory with a field and Allen–Feldman sums in our DFT code (104 atoms): 732 s on 16 vCPUs (AMD EPYC)."]}